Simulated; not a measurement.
{"material": "amorphous SiO₂/largely crystalline HfO₂ with an oxide layer of 75% Tb and 25% Ti", "family": "dipole layers between amorphous silica and largely crystalline hafnia", "design": {"dopant": "Ti", "codopant": "Tb", "share": 75}, "added_cations_1e14_per_cm2": {"Tb": 5.44, "Ti": 1.81}, "method": "Learned potentials made this structure. NEP89 quenched the two films, and PET-MAD relaxed them, and then, with every mass set to 25 u, melted the middle of the stack at 5000 K, held it at 3200 K for 4.5 ps, cooled it to 1400 K in 9 ps and then to 100 K, and relaxed it. r²SCAN in our DFT code at 500 eV (PAW, Γ point, dipole correction) then relaxed it for up to 12 steps, towards 0.12 eV/Å. Atoms tagged 0 stayed where the potentials put them, and those tagged 2 moved as one body. The undoped stacks' and crystalline oxides' values were calculated beforehand in our DFT code, with the same PAW files. A threshold shift is the vacuum step of a blank, which is the same stack with a layer of HfO₂, less this stack's. The learned potential is poor for open 4f shells, so it melted Y in place of Tb, and only the DFT relaxation tells the two apart. There Tb is trivalent, with its 4f electrons held in the core, so their levels are left out of the gap.", "check_against_measurements": "This method missed its check: for six elements, differences between mean shifts were 0.32 V off, where 0.25 was allowed and predicting no change gives 0.44. That supports a large change's direction, and not its size. The other quantities are unchecked. No measured shift was compared for Tb. Measured with Ti alone, in other stacks: about +0.25 V for 1 nm of its oxide (Maeng et al., Applied Physics Letters 96, 082905, 2010).", "limits": "There is no silicon channel, gate metal or fixed charge, and the layer was put at the interface by hand. The potentials have no explicit long-range electrostatics. PET-MAD's energies favour large dipoles more than r²SCAN's do, so it probably exaggerates differences between layers. The slab's free faces can set its gap. The melt's height is fixed by an assumed volume for each oxide, which the added thickness mostly repeats.", "note": "This is one small glass. Its step scatters from glass to glass by 0.6 to 1.2 V, depending on the layer, so only the mean of many is a prediction. A state's shares are as our DFT code divides it among the atoms, and another division would give other shares.", "caution": "Some of these results are doubtful; see the notes after them.", "zero_of_the_shifts": "The blank only adds HfO₂ to HfO₂, which should shift nothing, yet its vacuum step lies 0.26 ± 0.05 V from that of the stack with no layer, for an unknown cause. So the zero of these shifts is unsure by about that much, and those from the blank were mostly more negative than the measured ones. This layer's mean shift is negative from the blank and positive from the stack with no layer, so the calculation doesn't show which way it moves a threshold.", "threshold_shift_of_all_cells_V": {"mean": -0.257, "standard_error": 0.068, "cells": 128, "mean_from_the_stack_with_no_layer": 0.008}, "r2SCAN": {"vacuum_step_hafnia_less_silica_eV": -1.417, "slab_gap_eV": 2.899, "highest_filled_state_shares": {"Si": 0.02, "O": 0.95, "Hf": 0.0, "Tb": 0.03, "Ti": 0.0}, "lowest_empty_state_shares": {"Si": 0.01, "O": 0.22, "Hf": 0.03, "Tb": 0.01, "Ti": 0.73}, "threshold_shift_V": -0.091, "largest_force_left_eV_per_angstrom": 0.111, "dopants": {"Tb": {"effective_coordination_number": 5.25, "oxygen_bond_angstrom": 2.286, "share_of_its_oxygens_on_Si": 0.44, "share_of_its_oxygens_on_Hf": 0.52}, "Ti": {"effective_coordination_number": 4.05, "oxygen_bond_angstrom": 1.844, "share_of_its_oxygens_on_Si": 0.5, "share_of_its_oxygens_on_Hf": 0.38}}, "Si_O_Si_bridges": 39, "oxygens_on_one_Si": 18, "O_O_bonds": 0}, "structure_from_the_learned_potentials": {"cell_angstrom": [10.5, 10.5, 29.0], "elements": "Si O O O O O O Si O Si O O Si O Si Si O O O O O O O Si O Si Si Si O Si O O Si O Si O O O Si Si O O O O O O Si Si O O O O O O Si Si O O O O O Si Si O O O O Si O Si O Si O Hf Hf O Hf Hf Hf O O Hf Hf O O Hf Hf O Hf O O O O O O O Hf O Hf Hf O O O Hf O O O O O O Hf O O Hf O O O Hf O O O Hf O O O Hf O Hf O O O O O O O Hf Hf O Hf Hf O O O O Tb O O O Tb Tb O O O O O O O O Ti Ti Tb Tb O O Tb", "tags": "000101010101000101100110101010011100000101101001111000110010110010111110122221212221221211212122211112212211221111111222222112211121212112212111111111111111111111111", "positions_angstrom": [[4.192, 7.309, 6.138], [10.113, 2.678, 6.814], [5.676, 0.878, 5.016], [3.658, 3.285, 10.053], [7.445, 2.252, 6.521], [9.332, 4.104, 11.815], [2.158, 2.069, 6.292], [5.952, 9.677, 11.115], [2.629, 6.923, 5.91], [10.469, 1.235, 14.441], [1.363, 6.406, 8.238], [2.226, 5.351, 10.675], [7.486, 5.762, 8.472], [6.693, 7.176, 8.359], [5.198, 10.013, 5.835], [8.436, 0.292, 9.647], [8.448, 8.192, 6.271], [7.738, 5.246, 9.973], [8.944, 6.738, 11.874], [10.499, 6.681, 5.871], [5.989, 3.708, 5.148], [4.093, 1.394, 14.769], [1.663, 7.831, 10.516], [3.377, 1.341, 7.088], [8.547, 7.818, 14.263], [1.363, 6.176, 6.61], [0.46, 0.7, 11.501], [5.959, 2.256, 5.898], [4.947, 0.286, 11.806], [1.162, 3.162, 6.974], [6.44, 9.789, 6.856], [6.291, 0.062, 14.249], [1.276, 6.415, 9.834], [9.767, 0.22, 10.536], [8.837, 1.728, 7.118], [5.156, 6.067, 5.778], [8.263, 9.516, 8.674], [6.666, 4.734, 7.518], [5.213, 7.354, 8.976], [1.88, 8.402, 12.068], [4.788, 8.552, 5.232], [1.556, 1.017, 14.727], [4.644, 5.946, 9.652], [4.737, 2.256, 6.998], [7.086, 0.22, 10.527], [1.644, 3.34, 8.529], [6.424, 5.077, 5.924], [6.241, 3.636, 16.676], [3.103, 5.978, 14.477], [9.728, 10.417, 14.978], [9.845, 2.605, 15.008], [8.926, 6.031, 7.789], [8.643, 1.626, 8.726], [3.774, 10.405, 6.504], [2.662, 2.137, 15.135], [9.054, 5.4, 10.929], [4.245, 7.67, 7.735], [7.83, 5.786, 5.423], [5.307, 8.624, 10.023], [1.404, 4.589, 6.287], [10.333, 5.785, 10.06], [8.727, 6.421, 13.43], [8.938, 6.659, 6.278], [8.978, 0.225, 6.506], [10.255, 1.422, 12.797], [2.813, 1.052, 8.585], [1.152, 7.357, 13.102], [2.412, 2.331, 9.553], [1.484, 1.764, 10.766], [3.806, 4.852, 10.56], [4.286, 4.864, 12.065], [8.029, 9.513, 7.064], [2.526, 3.51, 14.298], [9.592, 1.514, 23.558], [4.344, 9.348, 22.457], [0.846, 7.909, 23.981], [6.093, 1.512, 23.558], [9.474, 8.752, 16.02], [9.592, 6.764, 23.557], [0.928, 4.291, 20.294], [2.594, 8.231, 22.164], [7.842, 9.35, 22.46], [2.594, 6.76, 23.554], [8.067, 6.677, 19.668], [0.84, 5.468, 23.923], [0.843, 4.097, 22.455], [7.621, 8.266, 18.532], [7.838, 5.47, 23.93], [2.516, 5.675, 19.934], [5.987, 9.846, 18.226], [7.844, 2.663, 23.984], [6.09, 2.025, 16.811], [6.094, 2.983, 22.168], [6.654, 8.804, 12.302], [7.844, 7.912, 23.984], [4.343, 7.909, 23.983], [7.842, 4.1, 22.458], [7.819, 4.282, 20.406], [6.004, 0.576, 19.898], [5.824, 0.141, 16.292], [4.311, 9.548, 20.288], [2.593, 2.98, 22.163], [4.341, 2.66, 23.982], [2.696, 0.454, 19.852], [7.838, 0.221, 23.932], [9.581, 0.261, 21.973], [2.562, 9.784, 18.233], [2.795, 7.508, 19.305], [0.846, 2.659, 23.982], [2.589, 0.256, 21.972], [4.217, 8.442, 18.17], [6.312, 4.41, 18.085], [5.796, 7.251, 18.757], [3.039, 5.037, 16.306], [0.854, 9.581, 20.275], [7.332, 9.243, 16.122], [0.448, 6.649, 19.291], [0.844, 9.347, 22.456], [9.592, 8.235, 22.169], [6.088, 0.26, 21.972], [0.84, 0.218, 23.925], [4.343, 4.098, 22.455], [2.59, 5.506, 21.971], [4.282, 9.413, 16.287], [1.046, 4.785, 16.427], [6.094, 6.761, 23.557], [6.087, 5.509, 21.971], [6.244, 5.436, 19.75], [9.765, 4.029, 18.267], [7.754, 9.439, 20.236], [4.344, 0.218, 23.928], [1.04, 1.615, 19.178], [6.094, 8.234, 22.169], [4.367, 4.882, 20.345], [9.581, 5.51, 21.971], [9.542, 5.278, 19.874], [1.184, 3.325, 18.121], [9.593, 2.985, 22.169], [2.593, 1.511, 23.555], [0.996, 8.438, 18.546], [4.343, 5.467, 23.927], [9.854, 5.479, 14.164], [7.633, 1.534, 19.538], [2.76, 4.532, 18.342], [5.277, 5.252, 13.862], [1.214, 9.896, 12.023], [8.685, 7.086, 17.05], [2.491, 2.538, 16.7], [9.477, 0.527, 19.745], [9.381, 5.098, 16.372], [5.494, 7.506, 14.451], [4.293, 1.6, 19.659], [7.397, 5.496, 13.494], [7.54, 4.002, 15.757], [6.201, 2.783, 13.242], [3.327, 8.567, 12.738], [4.923, 4.253, 15.865], [0.864, 8.254, 16.455], [6.767, 8.643, 14.119], [5.26, 1.279, 13.313], [3.066, 8.128, 14.874], [1.493, 5.188, 13.216], [3.546, 6.912, 16.876], [9.519, 9.377, 18.089], [8.327, 3.372, 13.596]]}, "structure_after_r2SCAN": {"cell_angstrom": [10.5, 10.5, 29.0], "elements": "Si O O O O O O Si O Si O O Si O Si Si O O O O O O O Si O Si Si Si O Si O O Si O Si O O O Si Si O O O O O O Si Si O O O O O O Si Si O O O O O Si Si O O O O Si O Si O Si O Hf Hf O Hf Hf Hf O O Hf Hf O O Hf Hf O Hf O O O O O O O Hf O Hf Hf O O O Hf O O O O O O Hf O O Hf O O O Hf O O O Hf O O O Hf O Hf O O O O O O O Hf Hf O Hf Hf O O O O Tb O O O Tb Tb O O O O O O O O Ti Ti Tb Tb O O Tb", "tags": "000101010101000101100110101010011100000101101001111000110010110010111110122221212221221211212122211112212211221111111222222112211121212112212111111111111111111111111", "positions_angstrom": [[4.192, 7.309, 6.138], [10.113, 2.678, 6.814], [5.676, 0.878, 5.016], [3.652, 3.28, 10.05], [7.445, 2.252, 6.521], [9.334, 3.988, 11.723], [2.158, 2.069, 6.292], [5.963, 9.646, 11.099], [2.629, 6.923, 5.91], [10.328, 1.097, 14.444], [1.363, 6.406, 8.238], [2.218, 5.355, 10.649], [7.486, 5.762, 8.472], [6.693, 7.176, 8.359], [5.198, 10.013, 5.835], [8.437, 0.291, 9.644], [8.448, 8.192, 6.271], [7.721, 5.21, 9.957], [8.978, 6.631, 11.854], [10.499, 6.681, 5.871], [5.989, 3.708, 5.148], [3.935, 1.308, 14.653], [1.581, 7.823, 10.534], [3.377, 1.341, 7.088], [8.518, 7.639, 14.237], [1.363, 6.176, 6.61], [0.44, 0.69, 11.507], [5.959, 2.256, 5.898], [4.906, 0.21, 11.756], [1.162, 3.162, 6.974], [6.44, 9.789, 6.856], [6.202, -0.067, 14.241], [1.245, 6.409, 9.825], [9.778, 0.207, 10.513], [8.837, 1.728, 7.118], [5.156, 6.067, 5.778], [8.263, 9.516, 8.674], [6.666, 4.734, 7.518], [5.213, 7.354, 8.976], [1.822, 8.384, 12.09], [4.788, 8.552, 5.232], [1.408, 0.895, 14.74], [4.653, 5.945, 9.677], [4.737, 2.256, 6.998], [7.099, 0.21, 10.542], [1.644, 3.34, 8.529], [6.424, 5.077, 5.924], [6.127, 3.456, 16.6], [3.035, 5.87, 14.455], [9.62, 10.233, 14.897], [9.651, 2.424, 15.054], [8.926, 6.031, 7.789], [8.643, 1.626, 8.726], [3.774, 10.405, 6.504], [2.524, 2.021, 15.093], [9.06, 5.314, 10.884], [4.245, 7.67, 7.735], [7.83, 5.786, 5.423], [5.3, 8.629, 9.996], [1.404, 4.589, 6.287], [10.33, 5.715, 10.015], [8.723, 6.258, 13.391], [8.938, 6.659, 6.278], [8.978, 0.225, 6.506], [10.172, 1.383, 12.798], [2.813, 1.052, 8.585], [1.09, 7.328, 13.113], [2.402, 2.326, 9.558], [1.48, 1.756, 10.784], [3.797, 4.847, 10.564], [4.177, 4.83, 12.102], [8.029, 9.513, 7.064], [2.337, 3.416, 14.297], [9.58, 1.289, 23.507], [4.332, 9.122, 22.406], [0.833, 7.683, 23.931], [6.081, 1.287, 23.508], [9.449, 8.56, 15.972], [9.58, 6.538, 23.506], [0.914, 4.072, 20.239], [2.582, 8.005, 22.114], [7.83, 9.125, 22.41], [2.582, 6.535, 23.503], [8.052, 6.459, 19.63], [0.828, 5.242, 23.873], [0.831, 3.871, 22.405], [7.608, 8.028, 18.499], [7.826, 5.245, 23.88], [2.505, 5.465, 19.888], [6.002, 9.604, 18.185], [7.832, 2.437, 23.934], [6.007, 1.85, 16.75], [6.081, 2.757, 22.118], [6.661, 8.744, 12.261], [7.832, 7.686, 23.934], [4.33, 7.683, 23.932], [7.83, 3.875, 22.408], [7.798, 4.065, 20.359], [5.994, 0.334, 19.858], [5.818, -0.056, 16.286], [4.304, 9.312, 20.237], [2.581, 2.755, 22.113], [4.329, 2.434, 23.932], [2.676, 0.23, 19.801], [7.826, -0.004, 23.882], [9.569, 0.036, 21.923], [2.542, 9.559, 18.185], [2.784, 7.297, 19.28], [0.834, 2.433, 23.931], [2.577, 0.031, 21.921], [4.206, 8.227, 18.131], [6.32, 4.226, 18.001], [5.781, 7.017, 18.702], [2.907, 4.879, 16.249], [0.838, 9.341, 20.222], [7.322, 9.077, 16.043], [0.439, 6.417, 19.217], [0.832, 9.121, 22.406], [9.58, 8.009, 22.118], [6.076, 0.034, 21.922], [0.828, -0.008, 23.875], [4.331, 3.872, 22.405], [2.578, 5.281, 21.921], [4.267, 9.254, 16.26], [0.939, 4.589, 16.462], [6.081, 6.535, 23.507], [6.075, 5.284, 21.92], [6.224, 5.208, 19.694], [9.696, 3.794, 18.248], [7.749, 9.219, 20.196], [4.332, -0.008, 23.878], [1.041, 1.4, 19.151], [6.082, 8.008, 22.119], [4.354, 4.646, 20.29], [9.569, 5.285, 21.921], [9.518, 5.062, 19.829], [1.135, 3.146, 18.118], [9.581, 2.759, 22.118], [2.581, 1.286, 23.505], [0.988, 8.213, 18.5], [4.331, 5.241, 23.876], [9.84, 5.308, 14.125], [7.596, 1.317, 19.488], [2.729, 4.362, 18.284], [5.282, 5.115, 13.894], [1.187, 9.893, 12.055], [8.65, 6.884, 16.991], [2.41, 2.378, 16.669], [9.467, 0.325, 19.682], [9.261, 4.823, 16.32], [5.528, 7.347, 14.406], [4.28, 1.354, 19.612], [7.391, 5.338, 13.369], [7.339, 3.868, 15.588], [6.12, 2.649, 13.191], [3.273, 8.509, 12.756], [4.775, 4.072, 15.862], [0.857, 8.096, 16.375], [6.762, 8.516, 14.08], [5.177, 1.151, 13.296], [2.917, 8.024, 14.894], [1.511, 5.125, 13.084], [3.465, 6.757, 16.841], [9.502, 9.164, 18.03], [8.277, 3.197, 13.464]]}, "notes_on_the_results": {"known_limit": "Where our DFT code holds a lanthanide's 4f shell in the core, it uses pslibrary's PAW files with an added f projector. That projector was set by agreement with VASP, so a repeat in VASP isn't wholly independent. "}, "run_times": ["melt and quench of 2 cells with the learned potential PET-MAD, 64 runs (165 atoms): 2,053 to 5,616 s each on 4 vCPUs (AMD EPYC, Intel Xeon).", "r²SCAN relaxation in our DFT code, 128 runs (165 atoms): 130 to 933 s each on 16 vCPUs (AMD EPYC, Intel Xeon).", "HSE06 single point in our DFT code, 4 runs (165 atoms): 661 to 766 s each on 16 vCPUs (AMD EPYC)."]}